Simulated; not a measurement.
{"formula": "TiPd3In", "space_group": "C2/m", "property": "plasma frequency and Fermi velocity", "method": {"name": "r²SCAN", "program": "The DFT code and BoltzTraP2 26.3.1", "known_error": "In our tests on 28 metals, its plasma frequencies missed the measured ones by 13% in the median and were mostly too high, most of all in the magnets Fe and FeSn, at 1.7 and 2.6 times the measured."}, "notes": ["BoltzTraP2 interpolated the bands from 952 irreducible k-points. The sums over the Fermi surface are at 300 K, without spin–orbit coupling. The plasma frequency is Drude's, unscreened. All electrons are taken to have one mean free path λ, which isn't calculated. Correlations that make electrons heavier are left out."], "caution": "The crystal's structure or ground state is in some doubt; see the notes after the results.", "structure": {"cell": {"a": 8.847, "b": 3.841, "c": 9.443, "beta": 92.43}, "sites": [["Ti", "4i", 0.0688, 0, 0.143], ["Pd", "4i", 0.1451, 0, 0.4364], ["Pd", "4i", 0.2528, 0, 0.7624], ["Pd", "4i", 0.3584, 0, 0.0499], ["In", "4i", 0.4397, 0, 0.3507]], "relaxed_in": "r²SCAN", "starting_structure": "a calculated one from the Alexandria database"}, "values": {"plasma_frequency_eV": 3.04, "rms_fermi_velocity_1e5_m_per_s": 3.93, "resistivity_times_mean_free_path_1e-16_ohm_m2": 22.3, "lowest_plasma_frequency_eV": 2.46, "highest_plasma_frequency_eV": 3.36, "resistivity_times_mean_free_path_along_best_axis_1e-16_ohm_m2": 17.3, "resistivity_times_mean_free_path_along_worst_axis_1e-16_ohm_m2": 36.2}, "ground_state": {"method": "r²SCAN", "program": "dft", "energy_above_hull_meV_per_atom": 24, "magnetic_order": "none"}, "notes_on_the_results": {"notes": ["The plasma frequency is 3.36 eV along b, 3.21 at 18° from a and 2.46 at 18° from the normal to the ab plane, with a root mean square of 3.04. On their own k-mesh, these sums have 0.37 states per eV and atom at the Fermi level.", "The resistivity times λ is 17.3 × 10⁻¹⁶ Ω m² along b, 20.4 at 22° from a and 36.2 at 19° from [101], with a harmonic mean of 22.3.", "The remaining notes are on the crystal's structure and ground state.", "Another structure of this formula, one from Alexandria in space group C2/c, lies 10 meV per atom below the crystal."]}, "run_times": {"this_property": ["r²SCAN single point with band energies, 5 runs (10 atoms, 300 k-points): from 12 s (bands at 148 k-points) to 16 s (bands at 320 k-points) on 16 vCPUs (AMD EPYC), summing to 72 s.", "BoltzTraP2, band interpolation and Boltzmann transport, 3 runs (10 atoms, 6 bands): from 4 s (148 irreducible k-points) to 7 s (952 irreducible k-points) on 4 vCPUs (AMD EPYC), summing to 16 s.", "Together these used 20 vCPU-minutes."]}}